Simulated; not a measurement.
{"formula": "Cu2InAlSe4", "space_group": "I-4", "property": "point defect", "of": {"defect": "In on Al's site"}, "method": {"name": "r²SCAN supercell at one k-point, searched from several starting structures in PBEsol, corrected for its size, and set against HSE06's band edges", "program": "VASP 6.6.1, with our DFT code for the band edges and the permittivity, and pydefect 0.10.1 for the correction"}, "notes": ["Charges from +2 to −2 were calculated, in a supercell of 48 atoms whose images lie 10.7 Å apart. There, at one mean-value k-point, away from Γ, VASP relaxed 13 defect structures with PBEsol, and then, with r²SCAN, the best at each charge that the defect held. A relaxation stops, often at its first step in the second functional, once it is predicted to gain under 4 meV more in the first or 8 meV in the second, and that gain is counted. One that runs out of steps may have up to 50 meV left. The size correction (after Kumagai and Oba) uses a static permittivity of 10.8 to 11.3 by axis.", "An electron that might trap itself beside it wasn't sought. Only the nearest neighbours are listed, so longer bonds may be left out.", "The remaining notes are on the crystal's structure and ground state.", "r²SCAN puts Cu's and Ag's filled d levels too high, so such a compound's gap is typically 0.6 to 1.1 eV too narrow, and can close."], "caution": "Some of these results are doubtful; see the notes after them.", "values": {"host_band_gap_eV": 1.47, "stable_charges": [0], "transition_levels": [], "formation_energy_with_fermi_level_at_valence_band_top_eV": {"0": 0.07}, "formation_energy_with_fermi_level_in_mid_gap_eV": 0.07, "growth_for_these_energies": {"favours_the_defect": "most", "chemical_potentials_from_elements_at_0_K_eV": {"In": -0.49, "Al": -1.27}, "in_equilibrium_with": ["solid CuAlSe₂ from the Materials Project", "solid CuInSe₂ from the Materials Project"]}}, "structure": {"cell": {"a": 5.697, "c": 11.364}, "sites": [["Cu", "2a", 0, 0, 0], ["Cu", "2c", 0, 0.5, 0.25], ["In", "2b", 0, 0, 0.5], ["Al", "2d", 0, 0.5, 0.75], ["Se", "8g", 0.2337, 0.2368, 0.8681]], "relaxed_in": "r²SCAN", "starting_structure": "a calculated one from the Materials Project"}, "ground_state": {"method": "r²SCAN", "program": "our DFT code", "energy_above_hull_meV_per_atom": 4, "magnetic_order": "none"}, "notes_on_the_results": {"notes": ["Aligned by the mean electrostatic potential, HSE06's valence-band top lies 0.64 eV below r²SCAN's, and its conduction-band bottom 0.13 eV above r²SCAN's, whose gap is 0.70 eV with the supercell's settings. Unless it is said below, a deep level stays put while those edges move, so its depth changes by that edge's shift.", "The defect is neutral at every Fermi level, with no level in the gap.", "At a charge of 0, it has 4 Se at 2.60 Å, where Al had 4 Se at 2.41 Å.", "These energies put the crystal 4 meV per atom above its competing phases of other formulas, which is within the functional's error, so it is taken as level with them, which narrows the chemical potentials' range or fixes them.", "With the Fermi level at the valence-band top, the formation energy is 4.90 eV at a charge of −2. By these runs that charge is never stable, and in a larger cell the defect may not keep it."], "on_the_method": {"known_error": "This sort of defect wasn't checked systematically, but donors' levels deeper than 0.1 eV were 0.4 eV from measured ones on average, and anion vacancies' 0.6 eV; formation energies were 0.5 eV off for Schottky and Frenkel pairs, nearly all in halides, and a like calculation of neutral oxygen vacancies was 0.8 eV off."}}, "run_times": {"this_property": ["Our DFT code, r²SCAN single point (8 atoms, 4×4×4 k-mesh): 9 s on 4 vCPUs (Intel Xeon Platinum 8488C).", "Our DFT code, HSE06 single point (8 atoms, 75 k-points): 30 s on 16 vCPUs (Intel Xeon).", "Our DFT code, r²SCAN single point with band energies (8 atoms, 5×5×5 k-mesh, bands at 4 k-points): 11 s on 4 vCPUs (Intel Xeon 6975P-C).", "Our DFT code, r²SCAN DFPT Γ-point phonons, permittivity and Born charges with their ground state (8 atoms, 200 k-points, further k-points of its own for the field's response): 2.2 min on 16 vCPUs (AMD EPYC).", "pydefect, finite-size charge corrections, 12 runs: 2 to 3 s each on 4 vCPUs (AMD EPYC), summing to 30 s.", "Its runs, timed or not, include those on the perfect crystal, and any on an element, but not those behind its hull of competing phases."]}}